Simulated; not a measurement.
{"formula": "TlHgBrF2", "space_group": "P2_1/m", "property": "relaxed structure and formation energy", "method": {"name": "r²SCAN+rVV10", "program": "our DFT code"}, "notes": ["The values with spin–orbit coupling rest on a further run, with no atom moved. All the others leave it out. In our tests on six compounds, our DFT code and VASP differed by 0.01 eV per atom on average in the coupling's effect on the formation energy.", "The hull is built from a list of measured and predicted phases of these elements, in the same method. Most of those were relaxed by a learned potential and then loosely by DFT, which in a few left the potential's cell as it was.", "Without spin–orbit coupling, which lowers free atoms of Tl, Pb, Bi and Po, the cohesive energy is too high.", "A label such as F1 counts that element's sites, in the structure's order.", "Our list of phases has no other structure of this formula, so none was compared.", "Without spin–orbit coupling, the gap in r²SCAN+rVV10 of a halide of Tl or Pb is typically about 10% too narrow."], "structure": {"cell": {"a": 6.461, "b": 4.015, "c": 8.645, "beta": 105.36}, "sites": [["Tl", "2e", 0.2273, 0.25, 0.4251], ["Hg", "2e", 0.2022, 0.25, 0.9245], ["Br", "2e", 0.5519, 0.25, 0.8277], ["F", "2e", 1.0186, 0.25, 0.648], ["F", "2e", 1.0077, 0.25, 0.1135]], "relaxed_in": "r²SCAN+rVV10", "before_relaxation": {"source": "a calculated one from the Alexandria database", "space_group": "P2_1/m", "cell": {"a": 6.689, "b": 4.554, "c": 8.512, "beta": 99.99}, "sites": [["Tl", "2e", 0.2075, 0.25, 0.4118], ["Hg", "2e", 0.1886, 0.25, 0.9142], ["Br", "2e", 0.5178, 0.25, 0.8094], ["F", "2e", 0.9899, 0.25, 0.6461], ["F", "2e", 0.9928, 0.25, 0.0972]]}}, "values": {"formation_energy_eV_per_atom": -1.423, "energy_above_hull_meV_per_atom": 18, "cohesive_energy_eV_per_atom": 2.69, "band_gap_eV": 1.91, "gap_is_direct": false, "least_direct_gap_eV": 2.16, "density_g_per_cm3": 8.03, "volume_Å3_per_atom": 21.63, "magnetic_order": "none", "formation_energy_with_spin_orbit_eV_per_atom": -1.378, "band_gap_with_spin_orbit_eV": 1.88, "least_direct_gap_with_spin_orbit_eV": 2.12, "dimensions_of_bonding": 3, "is_polar": false, "nearest_neighbours_Å": {"Hg–F": 2.31, "Tl–F": 2.53, "Hg–Br": 2.61}, "neighbours": {"Tl": "4 F (2 at 2.53, 1 at 2.63 and 1 at 2.69 Å) and 3 Br (2 at 3.53 and 1 at 3.56 Å)", "Hg": "4 F (1 at 2.31, 1 at 2.37 and 2 at 2.40 Å) and 3 Br (1 at 2.61 and 2 at 3.06 Å)", "Br": "3 Hg (1 at 2.61 and 2 at 3.06 Å) and 3 Tl (2 at 3.53 and 1 at 3.56 Å)", "F1": "1 Hg at 2.37 Å and 3 Tl (2 at 2.53 and 1 at 2.63 Å)", "F2": "3 Hg (1 at 2.31 and 2 at 2.40 Å) and 1 Tl at 2.69 Å"}, "shortest_distances_of_other_pairs_Å": {"Hg–Hg": 3.79, "Tl–Tl": 3.96}, "lowest_mixture_of_other_formulas": [{"formula": "Tl3F5", "space_group": "Pnma", "share_of_atoms": 0.533, "formation_energy_eV_per_atom": -2.031, "structure_is_from": "Alexandria"}, {"formula": "HgBr2", "space_group": "Cmc2_1", "share_of_atoms": 0.2, "formation_energy_eV_per_atom": -0.542, "structure_is_from": "the Materials Project"}, {"formula": "HgBr", "space_group": "I4/mmm", "share_of_atoms": 0.133, "formation_energy_eV_per_atom": -0.492, "structure_is_from": "the Materials Project"}, {"formula": "HgF", "space_group": "I4/mmm", "share_of_atoms": 0.133, "formation_energy_eV_per_atom": -1.377, "structure_is_from": "the Materials Project"}], "energy_above_that_mixture_meV_per_atom": 18}, "notes_on_the_results": {"notes": ["DFT reaches this structure both by itself and after a learned potential has taken the relaxation's first steps. No distortion of lower symmetry was looked for, except any that an order of spins or orbitals brings, so the crystal may be unstable against one.", "Through its 3 Br and 4 F, Tl shares a face with 1 Hg, edges with 6 Tl and 3 Hg, and corners with 6 Hg. Through its 3 Br and 4 F, Hg shares a face with 1 Tl, edges with 3 Tl and 6 Hg, and corners with 6 Tl.", "The crystal's strongest bonds, judged by their lengths, formed layers before its relaxation, and now form a three-dimensional network. A bond that joins them, Hg–Br, has shortened from 3.60 to 3.06 Å.", "The formation energy is relative to hcp Tl, solid Hg, solid Br₂ and F₂ molecules.", "No moments survive from a start with parallel spins.", "The band gap is indirect, from a point near k = (0.01, 0.26, −0.5) to the zone-boundary point k = (0, 0, 0.5). The least direct gap lies at a point near k = (0.07, 0, 0.42). Here k is in the reciprocal axes of the conventional cell."], "on_the_method": {"known_error": "On compounds with a large volume per atom in our tests, it missed measured formation enthalpies by 0.06 eV per atom and volumes by 1.7% on average. Its competing phases and elements may have used any of our builds. Put on one zero, their energies agreed within 0.13 meV per atom in nine of ten, but about one magnetic run in fifty ended in another state."}}, "run_times": {"relaxation_and_ground_state": ["The learned potential PET-MAD, first guess at the structure, which DFT may not use (10 atoms): 15 s on 4 vCPUs (AMD EPYC).", "Our DFT code, r²SCAN+rVV10 single point, 3 runs (10 atoms): from 7 s (32 k-points) to 26 s (48 k-points, spin-polarised) on 4 vCPUs (Intel Xeon), summing to 50 s.", "Our DFT code, r²SCAN+rVV10 relaxation, 2 runs (10 atoms): 7 s (180 k-points, 2 steps) and 12 s (48 k-points, 10 steps) on 16 vCPUs (Intel Xeon).", "Our DFT code, r²SCAN+rVV10 relaxation, 2 runs (10 atoms): 15 s (32 k-points, 6 steps) and 21 s (24 k-points, 8 steps) on 4 vCPUs (Intel Xeon).", "Our DFT code, r²SCAN+rVV10 single point with band energies (10 atoms, 48 k-points, bands at 98 k-points): 15 s on 16 vCPUs (Intel Xeon).", "Our DFT code, r²SCAN+rVV10 single point with band energies, 3 runs (10 atoms, 48 k-points): from 8 s (bands at 15 k-points) to 22 s (bands at 37 k-points) on 4 vCPUs (Intel Xeon), summing to 48 s.", "Our DFT code, r²SCAN+rVV10+SOC single point with band energies (10 atoms, 32 k-points, bands at 15 k-points): 10 s on 16 vCPUs (Intel Xeon).", "Together these used 22 vCPU-minutes."]}}